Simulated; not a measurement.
{"series": "On the (110) face of a rutile dioxide, a metal atom takes 2 tfac", "what_changes": "the compound", "about": "These values are gathered from the members' own records, and the series may have further members that aren't given here. A pair of members is compared in the methods that have both. The methods disagree on it if two put it in opposite orders, each by more than any stated margin, and it's otherwise too close to tell if one is within that margin. Signs are counted likewise. A percentage is null where the mean size is within the margin. Agreement between methods doesn't show that they're right.", "quantities": [{"quantity": "the energy to take up the last ligand from its acid, in eV", "methods_and_checks": ["A model of a step in thermal atomic layer etching. Materials and reagents are varied systematically, so this pair needn't be a known or workable etch. Each value is the energy of its equation's right side less the left, so a large positive one is a very unfavourable step. What isn't in square brackets is a gas. Each gas is the one written molecule, though some would condense or form dimers, as those of Al and Ga do strongly. Plane-wave PAW DFT, with no zero-point terms. Learned potentials proposed the structures, r²SCAN+rVV10 converged them, and any other method is a single point on those. RPBE has no dispersion term, so can put a state that dispersion binds, as it does a large adsorbed molecule, far too high. This sort missed our check against whether acetylacetone etches oxide powders continuously, a little or not at all, which tests only an order. Over 9 cases, the energy of an atom's whole removal from one flat face in r²SCAN+rVV10 put 7 of 20 like pairs (35%) in the measured order, where the mark was 75% and chance gives 50%. So these energies alone don't tell which oxides an acid etches. No other acid was tested. Split afterwards, 4 of 6 pairs of one valence were right, but only 3 of the other 14. The likely reason is that these energies lack the entropy of the gas that is used up, and so favour a metal that takes more ligands. With two or more ligands on the atom, one search alone can miss a far lower form. "], "members": [{"member": "SnO₂", "note": "[Sn with 1 tfac, 1 H] + Htfac → [Sn with 2 tfac, 2 H]. With 2 tfac, 1 proton lies under the surface, and no way there was calculated. So that state's energy isn't that of binding on top. tfac is trifluoroacetylacetonate. By a learned potential, the surface with 2 tfac on its Sn atom and 2 H on its O atoms is metastable by about 2.5 eV. Its own record lists a doubt.", "r²SCAN+rVV10": -0.27, "HSE06-D3(BJ)": 0.03, "rev-vdW-DF2": 0.0, "RPBE": 1.51, "ωB97M-V": -0.37}, {"member": "TiO₂", "note": "[Ti with 1 tfac, 1 H] + Htfac → [Ti with 2 tfac, 2 H]. With 2 tfac, the Ti atom has moved 5.3 Å from its site, and is already partly removed. tfac is trifluoroacetylacetonate. By a learned potential, the surface with 2 tfac on its Ti atom and 2 H on its O atoms is metastable by about 0.9 eV. Its own record lists a doubt.", "r²SCAN+rVV10": -0.72, "HSE06-D3(BJ)": -0.53, "rev-vdW-DF2": -0.51, "RPBE": 0.93, "ωB97M-V": -0.75}], "agreement": {"margin": 0.03, "all methods but RPBE": {"on_each_member's_sign": {"agree": 1, "disagree": 0, "too_close_to_tell": 1}, "on_each_pair's_order": {"agree": 1, "disagree": 0}}, "all methods": {"on_each_member's_sign": {"agree": 0, "disagree": 2}, "on_each_pair's_order": {"agree": 1, "disagree": 0}}, "HSE06-D3(BJ) against r²SCAN+rVV10": {"on_each_member's_sign": {"agree": 1, "disagree": 0, "too_close_to_tell": 1}, "on_each_pair's_order": {"agree": 1, "disagree": 0}, "mean_difference": 0.245, "mean_absolute_difference_as_percent_of_the_mean_size": 49.5, "mean_absolute_difference_in_changes_between_members_as_percent_of_their_mean_size": 24.4}, "rev-vdW-DF2 against r²SCAN+rVV10": {"on_each_member's_sign": {"agree": 1, "disagree": 0, "too_close_to_tell": 1}, "on_each_pair's_order": {"agree": 1, "disagree": 0}, "mean_difference": 0.24, "mean_absolute_difference_as_percent_of_the_mean_size": 48.5, "mean_absolute_difference_in_changes_between_members_as_percent_of_their_mean_size": 13.3}, "ωB97M-V against r²SCAN+rVV10": {"on_each_member's_sign": {"agree": 2, "disagree": 0}, "on_each_pair's_order": {"agree": 1, "disagree": 0}, "mean_difference": -0.065, "mean_absolute_difference_as_percent_of_the_mean_size": 13.1, "mean_absolute_difference_in_changes_between_members_as_percent_of_their_mean_size": 15.6}, "RPBE against r²SCAN+rVV10": {"on_each_member's_sign": {"agree": 0, "disagree": 2}, "on_each_pair's_order": {"agree": 1, "disagree": 0}, "mean_difference": 1.71, "mean_absolute_difference_as_percent_of_the_mean_size": 346.5, "mean_absolute_difference_in_changes_between_members_as_percent_of_their_mean_size": 28.9}}}]}